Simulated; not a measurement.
{"formula": "HfRh", "space_group": "Pm-3m", "property": "dilute substitutional solute", "of": {"solute": "Cu"}, "method": {"name": "r²SCAN supercell, relaxed in a fixed cell and corrected for its strain", "program": "dft", "known_error": "In pure non-magnetic metals, plain r²SCAN missed 22 measured heats of solution by 0.13 eV on average and up to 0.5, 32 changes of volume by 0.6 Å³ and up to 3.8, with transition metals' the worst, and 18 bindings with a vacancy by 0.07 eV and up to 0.2, and all three heats at saturation were 0.3 to 0.7 eV too high; no compound was checked."}, "notes": ["One atom of Cu took the place of one of Rh or Hf in a supercell of 54 atoms that repeats every 9.8 Å, and the atoms were relaxed in the fixed cell. Each of two unlike sites was calculated.", "The values leave out spin–orbit coupling.", "The remaining notes are on the crystal's structure and ground state.", "A real form can lie above another if it is made at high pressure or temperature. DFT can also misrank two forms, as r²SCAN puts rutile above anatase, and hcp Co above bcc."], "structure": {"cell": {"a": 3.254}, "sites": [["Hf", "1a", 0, 0, 0], ["Rh", "1b", 0.5, 0.5, 0.5]], "relaxed_in": "r²SCAN", "starting_structure": "a measured one from the Crystallography Open Database"}, "values": {"replaces": "Rh", "heat_of_solution_from_its_element_eV": -0.12, "chemical_potential_of_the_replaced_atom_for_that_heat_from_its_element_eV": -1.53, "heat_of_solution_at_saturation_eV": 0.05, "change_of_volume_Å3_per_solute_atom": -0.7}, "ground_state": {"method": "r²SCAN", "program": "dft", "energy_above_hull_meV_per_atom": 71, "magnetic_order": "none"}, "notes_on_the_results": {"notes": ["Its heat of solution on Rh is −0.12 eV, counted from fcc Cu (space group Fm-3m), so dissolving it gives off heat. That is for the growth of the host that favours the solute most, with a chemical potential, counted from the element at 0 K, of −1.53 eV for Rh, in equilibrium with solid Hf₅Rh₃ from Alexandria. The heat would be 0.17 eV on Hf, in the growth that favours each. So those differences needn't be site preferences. The Cu prefers the site of Rh to that of Hf by 0.52 eV where the host is grown poorest in Rh, and the site of Rh to that of Hf by 0.07 eV where it is poorest in Hf. At saturation the heat on Rh is 0.05 eV, with chemical potentials, counted from the elements at 0 K, of −0.17 eV for Cu and −1.53 eV for Rh, in equilibrium with solid Hf₅Rh₃ from Alexandria and solid Hf₇Cu₁₀ from the Materials Project. That heat depends on how stable solid Hf₅Rh₃ really is, for which only a predicted structure was used. The higher the heat at saturation, the less dissolves.", "With the Cu on Rh, relaxing moves the nearest atoms: 8 Hf by under 0.01 Å; 6 Rh by 0.01 Å outwards. The Cu stays on the site, and as nearest neighbours has 8 Hf at 2.81 Å and 6 Rh at 3.26 Å. By the cell's stress and the host's bulk modulus, each atom of Cu would shrink the crystal by 0.7 Å³, or 4% of a mean atom's volume. The Cu has next to no moment.", "On Hf the Cu would change the volume by −6.8 Å³, and has 8 Rh at 2.93 Å and 6 Hf at 3.11 Å.", "No site between the atoms was calculated. Each cell was relaxed again after the Cu had been pushed 0.3 Å off its place, so that no symmetry could hold it. That gained no more than 0.02 eV. A lower form may still have been missed. Zero-point motion and the entropy of vibrations are left out.", "The remaining notes are on the crystal's structure and ground state.", "The crystal lies 71 meV per atom above another structure of this formula, one built by analogy with a form of ZrRh, in space group Cmcm."]}, "run_times": {"this_property": ["Choice of a supercell: 3 s on 16 vCPUs (AMD EPYC).", "r²SCAN single point, 3 runs (2 atoms, 6,912 k-points): 4 to 8 s each on 4 vCPUs (AMD EPYC), summing to 16 s.", "r²SCAN single point, 5 runs (54 atoms): from 37 s (3×3×3 k-mesh, spin-polarised) to 3.6 min (256 k-points, spin-polarised) on 16 vCPUs, summing to 10 min.", "r²SCAN relaxation in a fixed cell, 7 runs (54 atoms, 3×3×3 k-mesh): from 11 s (3 steps) to 15 min (spin-polarised, 5 steps) on 16 vCPUs, summing to 20 min.", "Together these used 8.1 vCPU-hours.", "Its runs, timed or not, include those on the perfect crystal, but not any shared ones behind its elements' energies and its competing phases."]}}